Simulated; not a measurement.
{"formula": "Rb4BeAs2", "space_group": "R-3m", "property": "orbital make-up of the electronic states", "method": {"name": "r²SCAN+rVV10, with Löwdin's projections of the states", "program": "our DFT code", "known_error": "In our tests on 61 crystals, our DFT code and VASP agreed within 0.05 eV on a centre and 1 point on a share nine times in ten, but another choice of orbitals often changes a share by 10 to 60% of itself, and typically moves a centre by 0.1 eV, or by 0.3 for an early metal's d and 0.7 for a metal's p."}, "notes": ["Our DFT code projects the states on free atoms' orbitals, made orthogonal by Löwdin's method, and our own script averages over energy, so counts and shares are approximate.", "A shell's centre is the mean energy of the middle 80% of its filled states, over all its element's atoms, and its marks are the means around their 10% and 90% points. Its count includes its share of the bonds, so a formally empty shell has one too.", "Energies are from the valence-band top, and states are counted down to −17 eV. A shell may have gaps between its marks, so its centre is a mean and needn't be a level. Weight in a distant band can pull a mark far out, and the centre too.", "The shares of the highest filled and the lowest empty state are means over any states that are degenerate with them. Those within 0.3 eV can differ, since a flatter band nearby can outweigh that state.", "These states are calculated without spin–orbit coupling, which would split Rb 4p.", "The remaining notes are on the crystal's structure and ground state.", "The gap in r²SCAN+rVV10 is typically 20 to 30% too narrow, by our tests."], "caution": "Some of these results are doubtful; see the notes after them.", "values": {"filled_shells": {"Rb 4p": {"electrons_per_atom": 6.0, "centre_eV": -11.85, "lower_mark_eV": -12.1, "upper_mark_eV": -11.7}, "As 4s": {"electrons_per_atom": 1.6, "centre_eV": -9.1, "lower_mark_eV": -9.4, "upper_mark_eV": -7.2}, "As 4p": {"electrons_per_atom": 4.4, "centre_eV": -0.86, "lower_mark_eV": -2.2, "upper_mark_eV": -0.1}}, "shares_within_0.3_eV_of_the_valence_band_top_percent": {"As 4p": 92, "the rest": 8}, "shares_within_0.3_eV_of_the_conduction_band_bottom_percent": {"As 4s": 20, "As 4p": 3, "the rest": 77}, "shares_of_the_highest_filled_state_percent": {"As 4p": 95, "the rest": 5}, "shares_of_the_lowest_empty_state_percent": {"As 4s": 21, "the rest": 79}}, "structure": {"cell": {"a": 5.874, "c": 26.46}, "sites": [["Rb", "6c", 0, 0, 0.2084], ["Rb", "6c", 0, 0, 0.3714], ["Be", "3a", 0, 0, 0], ["As", "6c", 0, 0, 0.0782]], "relaxed_in": "r²SCAN+rVV10", "starting_structure": "a calculated one, made by putting other elements into a structure from the Materials Project or the Crystallography Open Database and relaxing it with the learned potential PET-OMat"}, "ground_state": {"method": "r²SCAN+rVV10", "program": "our DFT code", "energy_above_hull_meV_per_atom": 0, "magnetic_order": "none"}, "notes_on_the_results": {"notes": ["The highest energy at which Rb 4p holds most of the states is −11.62 eV, and the next band begins 2.20 eV above that.", "The rest of the states lies in shells that aren't named, such as most elements' outer s, or in no orbital, as between the atoms. At the conduction-band bottom it is so large that the named shells are a poor description. Most metals' empty p shells aren't projected on, so their neighbours' counts and shares take in part of that weight."]}, "run_times": {"this_property": ["Our DFT code, r²SCAN+rVV10 single point with density of states (7 atoms, 5×5×5 k-mesh, 11×11×11 k-mesh for the density of states): 25 s on 16 vCPUs (Intel Xeon)."]}}